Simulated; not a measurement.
{"material": "amorphous Si₆₈Sr₂₇Al₅ oxynitride with 61% N", "family": "silicate glasses and oxynitrides", "design": {"base": "Si", "second": "Sr", "second_percent": 27, "third": "Al", "third_percent": 5, "fourth": null, "fourth_percent": 0, "nitrogen": 61}, "nominal_atomic_percent": {"Al": 2.17, "N": 34.55, "O": 22.09, "Si": 29.48, "Sr": 11.71}, "method": "One cell of this glass, which learned potentials quenched from the melt and DFT then relaxed. One cell's values scatter about the glass's. Springs kept the hot anions from pairing. So fast a quench leaves more disorder than a real glass has, and the composition may really crystallise or unmix. VASP then calculated the cells in r²SCAN+rVV10 at one k-point, without spin. A cell counts as relaxed if no force is over 0.15 eV/Å. A learned potential proposes how the ions follow a strain or a field, and directions in which it slides are pinned. That can leave one cell's modulus a fifth too high. The moduli are Voigt's averages, an upper bound. Neighbours are counted within 1.32 times the cation's usual distance to its three nearest anions, and their means are over the cations. The mean bond length averages each kind of bond's median. The formation energy is from the elements' crystals and molecules, whose runs had their own cutoff and k-meshes, with no correction. The electrons' responses are plain r²SCAN's. The spectrum is of independent electrons on a finer mesh, with the empty bands raised by HSE06's shift. Tauc's line is fitted where α is 30,000 to 200,000 per cm, and no gap is given where it ends well below the cells' lowest transitions. The index is at 633 nm, from ε∞ in a finite field, with that spectrum's dispersion.", "check_against_measurements": {"summary": "Against measurements on dense films and bulk glasses of oxides and oxynitrides, this method's mean error, and its root-mean-square error in a change, were: density 1% low and 5% (45 cases); Young's modulus 18% low and 21% (29 cases); index 1% high and 3% (34 cases); dielectric constant κ 3% low and 37% (76 cases); Tauc gap 13% low and 23% (31 cases, and 1 with no value). Over amorphous materials of all sorts, they were 1% high and 2% for 50 bond lengths, and 1% high and 13% for 53 coordination numbers. No formation energy or thermal conductivity was compared.", "properties": {"density": {"bar": "met", "least_change_taken_as_resolved": "12%"}, "Young's modulus": {"bar": "missed, with an error in a change of 21% (23% among films), against a bar of 11% and 64% for predicting no change", "least_change_taken_as_resolved": "26%"}, "refractive index": {"bar": "missed, with an error in a change of 4.1% among films, against a bar of 3.5% and 19% for predicting no change", "least_change_taken_as_resolved": "7%"}, "dielectric constant κ": {"bar": "missed, with an error in a change of 37% (45% among films), against a bar of 15% and 90% for predicting no change", "least_change_taken_as_resolved": "45%"}, "Tauc gap": {"bar": "missed, with an error in a change of 23%, against a bar of 9% and 39% for predicting no change", "least_change_taken_as_resolved": "26%"}, "mean bond length": {"bar": "missed, with an error in a change of 2.7% among films, against a bar of 2% and 22% for predicting no change", "least_change_taken_as_resolved": "4%"}, "mean coordination number": {"bar": "missed, with an error in a change of 13% (15% among films), against a bar of 10% and 69% for predicting no change", "least_change_taken_as_resolved": "17%"}}}, "atoms_in_the_cell": {"Al": 2, "N": 34, "O": 21, "Si": 29, "Sr": 11}, "density_g_per_cm3": 3.391, "youngs_modulus_gpa": 119.09, "mean_coordination": 4.81, "mean_bond_length_angstrom": 2.105, "formation_energy_ev_per_atom": -1.915, "static_dielectric_constant": 9.61, "refractive_index": 1.855, "tauc_gap_ev": 4.722, "bulk_modulus_gpa": 83.786, "shear_modulus_gpa": 47.141, "electronic_dielectric_constant": 3.351, "hse06_gap_between_levels_at_gamma_ev": 4.131, "failures": [], "structure_from_the_learned_potential": {"cubic_cell_side_angstrom": 10.908, "positions_angstrom": {"Al": [[0.051, 1.401, 5.679], [4.452, 10.601, 10.091]], "N": [[5.346, 7.079, 2.468], [6.946, 2.057, 1.086], [6.26, 8.986, 7.343], [2.175, 2.999, 3.688], [2.058, 10.626, 1.949], [1.994, 5.406, 4.434], [4.398, 3.258, 0.411], [0.534, 0.626, 4.029], [8.791, 4.506, 0.887], [3.802, 9.028, 5.99], [6.392, 9.539, 10.03], [8.185, 1.979, 5.748], [4.243, 9.355, 3.048], [7.717, 7.287, 0.151], [6.157, 2.916, 7.382], [4.789, 0.507, 7.09], [10.619, 3.219, 5.094], [10.078, 0.297, 6.793], [1.766, 8.551, 10.863], [10.897, 9.178, 2.239], [6.004, 5.713, 7.195], [0.935, 9.781, 8.501], [4.564, 0.469, 1.028], [8.195, 4.44, 5.959], [6.439, 4.862, 1.709], [8.14, 7.275, 5.978], [7.453, 0.521, 7.986], [3.983, 5.713, 0.199], [3.477, 0.524, 4.033], [8.949, 9.296, 8.436], [4.16, 3.871, 5.73], [5.317, 1.321, 9.63], [8.531, 3.284, 3.149], [3.821, 9.263, 8.855]], "O": [[10.386, 2.373, 1.346], [6.37, 5.569, 4.565], [0.503, 1.694, 8.944], [10.553, 8.448, 6.522], [4.168, 4.339, 8.556], [10.616, 6.078, 5.85], [4.191, 4.568, 2.919], [1.873, 9.097, 4.237], [1.793, 1.588, 6.003], [8.814, 3.138, 8.335], [6.817, 9.341, 1.978], [8.045, 6.423, 2.721], [1.994, 7.176, 8.509], [7.946, 10.155, 5.525], [8.728, 9.898, 0.416], [2.645, 0.548, 9.896], [0.005, 4.684, 2.786], [2.052, 3.884, 9.904], [0.281, 10.892, 10.884], [9.703, 6.41, 8.279], [6.378, 8.559, 4.48]], "Si": [[5.086, 4.315, 7.126], [3.298, 4.292, 4.326], [2.077, 1.455, 4.385], [7.383, 9.007, 0.414], [7.323, 9.737, 8.57], [1.094, 0.296, 9.452], [4.709, 4.674, 1.343], [3.572, 4.365, 10.118], [5.908, 1.324, 8.071], [5.405, 1.825, 0.345], [0.883, 4.129, 4.145], [7.879, 5.961, 1.094], [0.993, 10.111, 3.249], [10.357, 9.715, 7.589], [7.498, 3.469, 1.712], [7.827, 3.189, 7.091], [3.436, 9.693, 4.563], [9.698, 7.012, 6.799], [5.744, 8.594, 2.977], [8.425, 0.471, 6.542], [3.708, 10.81, 2.321], [8.914, 3.311, 4.852], [6.434, 6.03, 3.067], [1.024, 9.708, 0.902], [7.153, 5.808, 5.998], [9.845, 3.714, 2.007], [4.584, 9.712, 7.299], [7.154, 8.73, 5.892], [2.202, 8.621, 9.174]], "Sr": [[9.029, 1.357, 9.999], [10.086, 7.161, 3.777], [2.947, 2.118, 7.988], [5.526, 1.798, 5.02], [10.894, 4.321, 8.15], [10.064, 7.881, 10.127], [2.007, 7.234, 6.18], [8.921, 0.272, 2.401], [5.452, 7.127, 9.24], [1.876, 2.19, 0.848], [2.919, 7.225, 1.931]]}}, "structure_relaxed_by_dft": {"cubic_cell_side_angstrom": 10.9, "positions_angstrom": {"Al": [[0.044, 1.41, 5.678], [4.441, 10.601, 10.08]], "N": [[5.326, 7.064, 2.476], [6.941, 2.044, 1.092], [6.256, 8.981, 7.335], [2.173, 3.003, 3.69], [2.058, 10.617, 1.944], [1.998, 5.419, 4.402], [4.395, 3.26, 0.417], [0.543, 0.633, 4.034], [8.788, 4.498, 0.884], [3.791, 9.021, 5.998], [6.39, 9.532, 10.022], [8.177, 1.983, 5.753], [4.246, 9.355, 3.054], [7.713, 7.276, 0.123], [6.144, 2.923, 7.386], [4.781, 0.506, 7.093], [10.611, 3.22, 5.082], [10.069, 0.299, 6.789], [1.76, 8.531, 10.855], [10.889, 9.181, 2.242], [5.996, 5.724, 7.184], [0.942, 9.762, 8.486], [4.554, 0.474, 1.026], [8.192, 4.443, 5.966], [6.43, 4.856, 1.705], [8.132, 7.274, 5.967], [7.443, 0.519, 7.977], [3.957, 5.72, 0.226], [3.469, 0.529, 4.038], [8.945, 9.297, 8.431], [4.133, 3.867, 5.752], [5.313, 1.327, 9.628], [8.527, 3.281, 3.15], [3.824, 9.253, 8.857]], "O": [[10.382, 2.36, 1.346], [6.376, 5.543, 4.552], [0.511, 1.686, 8.935], [10.546, 8.441, 6.507], [4.174, 4.359, 8.572], [10.604, 6.069, 5.814], [4.217, 4.53, 2.942], [1.875, 9.093, 4.235], [1.791, 1.597, 6.011], [8.805, 3.14, 8.345], [6.81, 9.321, 1.971], [8.04, 6.443, 2.702], [2.017, 7.156, 8.5], [7.945, 10.144, 5.517], [8.738, 9.87, 0.416], [2.653, 0.541, 9.888], [0.001, 4.687, 2.779], [2.045, 3.877, 9.895], [0.287, 10.877, 10.869], [9.71, 6.404, 8.255], [6.363, 8.551, 4.478]], "Si": [[5.075, 4.327, 7.13], [3.293, 4.29, 4.33], [2.076, 1.464, 4.392], [7.38, 8.993, 0.408], [7.314, 9.726, 8.561], [1.104, 0.282, 9.437], [4.698, 4.67, 1.358], [3.56, 4.378, 10.126], [5.902, 1.326, 8.072], [5.401, 1.826, 0.347], [0.879, 4.137, 4.14], [7.877, 5.953, 1.076], [0.998, 10.114, 3.252], [10.353, 9.709, 7.576], [7.489, 3.46, 1.717], [7.816, 3.194, 7.096], [3.441, 9.695, 4.57], [9.687, 7.003, 6.77], [5.735, 8.58, 2.974], [8.415, 0.472, 6.535], [3.706, 10.805, 2.323], [8.906, 3.314, 4.853], [6.434, 6.027, 3.06], [1.029, 9.696, 0.901], [7.149, 5.806, 5.989], [9.836, 3.707, 2.005], [4.585, 9.703, 7.299], [7.146, 8.723, 5.885], [2.209, 8.603, 9.169]], "Sr": [[9.032, 1.33, 9.97], [10.093, 7.18, 3.75], [2.942, 2.138, 7.991], [5.508, 1.82, 5.032], [10.895, 4.313, 8.154], [10.058, 7.873, 10.101], [1.994, 7.239, 6.161], [8.96, 0.261, 2.378], [5.435, 7.111, 9.243], [1.871, 2.185, 0.843], [2.896, 7.213, 1.962]]}}, "run_times": ["melt and quench on the learned potential PET-MAD-S 1.6 (with VASP's single points, to correct its pressure), 6 runs (97 to 102 atoms): 4,853 to 10,053 s each on 4 vCPUs (AMD EPYC, Intel Xeon).", "r²SCAN+rVV10 relaxation in VASP, 6 runs (97 to 102 atoms): 340 to 6,480 s each on 16 vCPUs (AMD EPYC).", "r²SCAN response to a field in VASP, 4 runs (97 to 99 atoms): 734 to 1,441 s each on 16 vCPUs (AMD EPYC, Intel Xeon).", "r²SCAN+rVV10 force constants in VASP, 4 runs (97 to 99 atoms): 425 to 797 s each on 16 vCPUs (AMD EPYC, Intel Xeon).", "r²SCAN+rVV10 elastic constants in VASP, 6 runs (97 to 102 atoms): 717 to 1,684 s each on 16 vCPUs (AMD EPYC, Intel Xeon).", "HSE06 levels in VASP, 4 runs (97 to 99 atoms): 137 to 174 s each on 16 vCPUs (AMD EPYC, Intel Xeon).", "r²SCAN optical spectrum in VASP, 4 runs (97 to 99 atoms): 447 to 709 s each on 16 vCPUs (AMD EPYC, Intel Xeon)."]}